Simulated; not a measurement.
{"formula": "Zn6Ga8Al", "space_group": "P-31m", "property": "relaxed structure and formation energy", "method": {"name": "r²SCAN", "program": "dft", "known_error": "On alloys and other crystals with few anions or none in our tests, it missed measured formation enthalpies by 0.05 eV per atom and volumes by 1.5% on average. Its competing phases and elements may have used any of our builds. Put on one zero, their energies agreed within 0.13 meV per atom in nine of ten, but about one magnetic run in fifty ended in another state."}, "notes": ["A learned potential took the relaxation's first steps, and DFT finished it. No distortion of lower symmetry was looked for, except any that an order of spins or orbitals brings, so the crystal may be unstable against one.", "The hull is built from a list of measured and predicted phases of these elements, in the same method. Most of those were relaxed by a learned potential and then loosely by DFT, which in a few left the potential's cell as it was.", "The states at the Fermi level are averaged over about 0.1 eV.", "A label such as Ga1 counts that element's sites, in the structure's order.", "The formation energy is relative to hcp Zn, α-Ga and fcc Al.", "Our list of phases has no other structure of this formula, so none was compared."], "structure": {"cell": {"a": 7.213, "c": 5.895}, "sites": [["Zn", "6k", 0.3364, 0, 0.1921], ["Ga", "2c", "1/3", "2/3", 0], ["Ga", "6k", 0.3298, 0, 0.6424], ["Al", "1a", 0, 0, 0]], "relaxed_in": "r²SCAN", "before_relaxation": {"source": "a calculated one from the Alexandria database", "space_group": "P-31m", "cell": {"a": 7.327, "c": 6.003}, "sites": [["Zn", "6k", 0.3341, 0, 0.1888], ["Ga", "2c", "1/3", "2/3", 0], ["Ga", "6k", 0.3309, 0, 0.6412], ["Al", "1a", 0, 0, 0]]}}, "values": {"formation_energy_eV_per_atom": 0.128, "energy_above_hull_meV_per_atom": 128, "cohesive_energy_eV_per_atom": 2.21, "band_gap_eV": 0.0, "states_at_fermi_level_per_eV_per_atom": 0.31, "unenhanced_sommerfeld_coefficient_mJ_per_K2_per_mol_of_atoms": 0.74, "density_g_per_cm3": 6.11, "volume_Å3_per_atom": 17.71, "magnetic_order": "none", "dimensions_of_bonding": 3, "is_polar": false, "nearest_neighbours_Å": {"Zn–Ga": 2.59, "Zn–Al": 2.68}, "neighbours": {"Zn": "7 Ga (6 at 2.59 to 2.66 and 1 at 3.24 Å) and 1 Al at 2.68 Å", "Ga1": "6 Zn at 2.65 Å and 6 Ga at 3.21 Å", "Ga2": "5 Zn (4 at 2.59 to 2.66 and 1 at 3.24 Å), 5 Ga (2 at 2.91, 1 at 2.97 and 2 at 3.21 Å) and 1 Al at 3.18 Å", "Al": "6 Zn at 2.68 Å and 6 Ga at 3.18 Å"}, "shortest_distances_of_other_pairs_Å": {"Zn–Zn": 3.27}, "lowest_mixture_of_other_formulas": [{"formula": "Ga", "share_of_atoms": 0.533}, {"formula": "Zn", "share_of_atoms": 0.4}, {"formula": "Al", "share_of_atoms": 0.067}], "energy_above_that_mixture_meV_per_atom": 128}, "notes_on_the_results": {"notes": ["No lower state came from starting with parallel spins."]}, "run_times": {"relaxation_and_ground_state": ["The learned potential PET-MAD, first guess at the structure, which DFT may not use (15 atoms): 15 s on 4 vCPUs (AMD EPYC).", "r²SCAN single point, 4 runs (15 atoms): from 16 s (150 k-points, light settings) to 29 s (4×4×4 k-mesh, spin-polarised) on 4 vCPUs (Intel Xeon), summing to 92 s.", "r²SCAN single point (15 atoms, 441 k-points): 11 s on 16 vCPUs (Intel Xeon).", "r²SCAN relaxation (15 atoms, 175 k-points, 6 steps): 16 s on 16 vCPUs (Intel Xeon).", "r²SCAN single point with band energies (15 atoms, 252 k-points, bands at 125 k-points): 9 s on 16 vCPUs (AMD EPYC).", "Together these used 17 vCPU-minutes."]}}